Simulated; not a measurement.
{"step": "acac* → CH3C(O)CHC(CH2)O* + H*", "abbreviations": {"acac": "acetylacetonate, C5H7O2"}, "face": "Cu(111)", "about": "Part of a network of reactions for the thermal atomic layer deposition of Cu on itself. The slab was cut from the crystal at rev-vdW-DF2's lattice (a = 3.608 Å), and is 6.2 Å thick, with its lowest 50% of atoms held. In rev-vdW-DF2's tests of this slab with Cl, CO and an adatom, a finer k-mesh than the energies' moved an energy of adsorption by up to 0.02 eV (1.4%), a wider cell (where the site was the same) by 0.03 eV (2.2%), and more held layers by 0.04 eV (3.0%), where the percentages are of those energies' mean size.", "method": "Plane-wave PAW DFT in our DFT code. rev-vdW-DF2 made the structures and vibrations, from starts that learned potentials proposed, and r²SCAN+rVV10, optB88-vdW and RPBE are single points on those structures. optB88-vdW is close kin to rev-vdW-DF2, so their agreement shows little, and RPBE has no dispersion, so it binds large fragments too weakly. A star marks what is adsorbed. Each fragment is alone in its cell on a clean face, where a film that grows is crowded and rough. Energies are electronic, with no zero-point energy unless they say so. The slab is Cu64, with its lowest 32 atoms held, in a cell of 0.90 nm² by 22.5 Å, with a dipole correction. Its k-mesh is 2×2 shifted for structures and 4×4 shifted for energies, which are extrapolated from a Gaussian smearing of 0.2 eV. Each energy had a search for lower electronic states. rev-vdW-DF2's also tested for a magnet, and the other methods have spin only where it found one. Wavenumbers are with the slab held still, so by the reduced mass the stretch of a bond to one of its atoms is too low, by up to about half where that atom is much the lighter. Reactants and products are each at their lowest found, and apart, from runs that aren't among those timed here. Atoms count as bonded within 1.22 times the sum of their covalent radii plus 0.1 Å, and hollows of different stacking aren't told apart.", "search": "The learned potential PET-MAD began 18 scans and 40 guesses with the bonds half made, and refined the lowest, which it also tried at 24 other places. Another learned potential climbed from 32 copies of the lowest tops. DFT tried 3 of the lowest paths, and a lower one may exist. Moves between sites and conformers are taken to be faster than the step. One calculator jumped between all these structures, which is the likely cause of any warning on its trajectory's energy.", "known_errors": ["Against 15 barriers of small molecules on Ru, Rh, Ir and NiAl, derived from measurements (three are those of functionals that match molecular beams, one of them RPBE), the mean absolute error was 0.41 eV (46% of the mean size) in rev-vdW-DF2, 0.50 (55%) in r²SCAN+rVV10, 0.35 (39%) in optB88-vdW and 0.16 (18%) in RPBE. On average rev-vdW-DF2 put the 7 from the gas 0.56 eV (77%) too low, the 5 splittings on the surface 0.29 eV (31%) too low and the 3 recombinations 0.28 eV (22%) too high. In rev-vdW-DF2, 29 differences between them of over 0.2 eV (0.87 on average) were 58% off, and 86% had the right sign. So rev-vdW-DF2 missed our pass mark (0.2 eV and 25%, with differences under 50% off and 85% right in sign). RPBE met it. Trends between faces are barely tested. No measured case had a halogen, a precursor or a large ligand, or was on Mo or a silicide.", "A random 162 steps were searched again on PET-MAD alone, about three times as hard and from another seed. In rev-vdW-DF2 its top was over 0.1 eV lower (about 14% of a typical barrier) in 24, and that much higher in 11. Only 10 of the lower ones were converged saddles that lead to the products, and those were at most 0.5 eV lower.", "As a test of the program alone, VASP made r²SCAN+rVV10 single points on the same structures for 1099 steps of smaller fragments without spin. Its barriers differed from our DFT code's by a mean 0.004 eV (0.6% of their mean size), and by at most 0.03."], "outcome": "The top is a saddle that was converged on DFT's forces, with a negative curvature along its mode. DFT relaxations from its two sides gave the structures before and after it. Those could stop at 0.05 eV/Å, so either may be a shelf and no true minimum.", "top_above_the_reactants_eV": {"rev-vdW-DF2": 1.16, "r²SCAN+rVV10": 1.05, "optB88-vdW": 1.29, "RPBE": 1.57, "range": "0.52 eV, 41% of their mean size (0.24 eV without RPBE)"}, "reaction_energy_eV": {"rev-vdW-DF2": 0.44, "r²SCAN+rVV10": 0.18, "optB88-vdW": 0.57, "RPBE": 0.95, "range": "0.77 eV, 144% of their mean size (0.39 eV without RPBE)", "signs": "agree"}, "rates": {"about": "By transition-state theory, at kT/h over the highest in free energy of the top and the two sides, with no tunnelling, diffusion or count of equivalent paths. Where two fragments meet, a constant is per site, and is to be multiplied by both coverages. The adsorbate's atoms vibrate harmonically on a rigid slab, with imaginary modes and those under 50 cm⁻¹ raised to that, which understates the entropy of what is loosely bound.", "°C": [200, 300, 400], "forward": {"rev-vdW-DF2_zero_point_change_to_the_top_eV": -0.19, "rev-vdW-DF2_prefactor_over_the_top_at_300_°C_per_s": "5.2e+11", "log10_rate_constant_per_s": {"rev-vdW-DF2": [1.4, 3.2, 4.5], "r²SCAN+rVV10": [2.5, 4.1, 5.3], "optB88-vdW": [-0.1, 2.0, 3.5], "RPBE": [-3.0, -0.4, 1.4], "range": [5.5, 4.5, 3.9], "range_without_RPBE": [2.6, 2.1, 1.8]}}, "backward": {"rev-vdW-DF2_zero_point_change_to_the_top_eV": -0.04, "rev-vdW-DF2_prefactor_over_the_top_at_300_°C_per_s": "2.0e+13", "log10_rate_constant_per_s": {"rev-vdW-DF2": [6.0, 7.3, 8.3], "r²SCAN+rVV10": [4.4, 6.0, 7.1], "optB88-vdW": [6.0, 7.3, 8.2], "RPBE": [7.1, 8.2, 9.0], "range": [2.7, 2.2, 1.9], "range_without_RPBE": [1.6, 1.3, 1.2]}}}, "in_rev-vdW-DF2": {"apart": {"acac*": "O to 2 Cu (×2)", "CH3C(O)CHC(CH2)O*": "C to 1 Cu (×3); O to 2 Cu; O to 1 Cu", "H*": "H to 3 Cu"}, "along_the_path": {"before": {"eV_against_the_top_on_the_structures_mesh": -0.91, "parting_C1–H2_Å": 1.11, "bonded": "O to 1 Cu (×2); C to 1 Cu"}, "top": {"eV_against_the_top_on_the_structures_mesh": 0.0, "parting_C1–H2_Å": 1.68, "bonded": "C to 1 Cu (×2); H to 1 Cu; O to 1 Cu (×2)"}, "after": {"eV_against_the_top_on_the_structures_mesh": -0.46, "parting_C1–H2_Å": 2.71, "bonded": "C to 1 Cu (×3); H to 3 Cu; O to 2 Cu; O to 1 Cu"}}, "at_the_top": {"bonds_to_the_slab_Å": {"C1–Cu(s)": [2.26], "H2–Cu(s)": [1.66], "O6–Cu(s)": [2.0], "C7–Cu(s)": [2.17], "O14–Cu(s)": [2.06]}, "own_bonds_Å": {"C1–C5": 1.45, "C5–O6": 1.3, "C5–C7": 1.46, "C7–C9": 1.43, "C9–C10": 1.51, "C9–O14": 1.28}, "bader_charge_e": -0.92, "bader_charges_e": {"C1": -0.14, "C5": 0.69, "O6": -1.11, "C7": -0.16, "C9": 0.78, "C10": 0.0, "O14": -1.14}, "work_function_eV": {"clean": 5.02, "with_it": 4.42}, "d_band_centre_of_the_bonded_atoms_when_clean_eV": -2.44, "largest_move_of_a_slab_atom_Å": 0.12, "wavenumbers_cm-1": "902i 55 68 91 95 130 208 227 237 257 288 381 392 466 505 551 598 622 796 843 871 939 980 981 988 1034 1152 1239 1293 1296 1338 1373 1392 1407 1425 1444 2934 2996 3024 3037 3057 3121", "structure_Å": "C1 0.00 0.00 2.31; H2 -0.05 1.12 1.06; H3 0.96 0.39 2.65; H4 -0.89 0.44 2.75; C5 0.01 -1.44 2.13; O6 1.15 -2.05 2.01; C7 -1.21 -2.25 2.23; H8 -1.01 -3.26 2.60; C9 -2.51 -1.72 2.48; C10 -3.49 -2.53 3.29; H11 -3.24 -3.60 3.29; H12 -4.52 -2.39 2.91; H13 -3.47 -2.17 4.33; O14 -2.89 -0.56 2.09; Cu(s) -0.10 -0.20 0.06; Cu(s) 1.27 -2.49 0.07; Cu(s) -1.40 -2.51 0.08; Cu(s) -2.70 -0.19 0.08"}}, "run_times": ["a search for a fragment's poses with the learned potential PET-MAD (78 atoms): 1,085 s on 16 vCPUs (Intel Xeon).", "a search for a step's saddles with the learned potential PET-MAD (78 atoms): 1,055 s on 16 vCPUs (AMD EPYC).", "rev-vdW-DF2 search for a saddle and its ends in our DFT code, with the learned potential PET-MAD choosing the steps (78 atoms): 2,607 s on 16 vCPUs (Intel Xeon).", "rev-vdW-DF2 relaxation of a slab in our DFT code (64 atoms): 33 s on 16 vCPUs (AMD EPYC).", "rev-vdW-DF2 single point on a slab in our DFT code, with a search for lower electronic states, 3 runs (64 to 78 atoms): 61 to 903 s each on 16 vCPUs (AMD EPYC, Intel Xeon).", "r²SCAN+rVV10 single point on a slab in our DFT code, with a search for lower electronic states, 2 runs (64 to 78 atoms): 156 to 238 s each on 16 vCPUs (AMD EPYC).", "optB88-vdW single point on a slab in our DFT code, with a search for lower electronic states, 2 runs (64 to 78 atoms): 51 to 126 s each on 16 vCPUs (AMD EPYC, Intel Xeon).", "RPBE single point on a slab in our DFT code, with a search for lower electronic states, 2 runs (64 to 78 atoms): 42 to 63 s each on 16 vCPUs (AMD EPYC).", "searches for saddles and their ends with a learned potential, and not DFT (78 atoms): 23 s on one shared H100.", "rev-vdW-DF2 force constants of an adsorbate by finite differences in our DFT code, 3 runs (78 atoms): 332 to 1,155 s each on 16 vCPUs (AMD EPYC, Intel Xeon)."]}